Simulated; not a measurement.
{"formula": "Ti3Sb", "space_group": "Pmmn", "property": "plasma frequency and Fermi velocity", "method": {"name": "r²SCAN", "program": "The DFT code and BoltzTraP2 26.3.1", "known_error": "In our tests on 28 metals, its plasma frequencies missed the measured ones by 13% in the median and were mostly too high, most of all in the magnets Fe and FeSn, at 1.7 and 2.6 times the measured."}, "notes": ["BoltzTraP2 interpolated the bands from 336 irreducible k-points. The sums over the Fermi surface are at 300 K, without spin–orbit coupling. The plasma frequency is Drude's, unscreened. All electrons are taken to have one mean free path λ, which isn't calculated. Correlations that make electrons heavier are left out.", "These are the figures of the magnetic order that is given, and can change much with that order.", "The remaining notes are on the crystal's structure and ground state.", "r²SCAN can give a metal moments that are too large, or that the real one lacks, and can choose the wrong order."], "caution": "The crystal's structure or ground state is in some doubt; see the notes after the results.", "values": {"plasma_frequency_eV": 2.14, "rms_fermi_velocity_1e5_m_per_s": 2.01, "resistivity_times_mean_free_path_1e-16_ohm_m2": 23.6, "lowest_plasma_frequency_eV": 1.09, "highest_plasma_frequency_eV": 2.67, "resistivity_times_mean_free_path_along_best_axis_1e-16_ohm_m2": 15.6, "resistivity_times_mean_free_path_along_worst_axis_1e-16_ohm_m2": 83.6}, "structure": {"origin_choice": 2, "cell": {"a": 4.777, "b": 5.698, "c": 5.239}, "sites": [["Ti", "2a", 0.25, 0.25, 0.1474], ["Ti", "4e", 0.25, 0.5004, 0.6412], ["Sb", "2b", 0.25, 0.75, 0.1587]], "relaxed_in": "r²SCAN", "starting_structure": "a calculated one from the Open Quantum Materials Database"}, "ground_state": {"method": "r²SCAN", "program": "dft", "energy_above_hull_meV_per_atom": 61, "magnetic_order": "antiferromagnetic"}, "notes_on_the_results": {"notes": ["The plasma frequency is 2.67 eV along a, 2.34 along b and 1.09 along c, with a root mean square of 2.14. On their own k-mesh, these sums have 0.77 states per eV and atom at the Fermi level.", "The resistivity times λ is 15.6 × 10⁻¹⁶ Ω m² along a, 19.6 along b and 83.6 along c, with a harmonic mean of 23.6.", "The remaining notes are on the crystal's structure and ground state.", "The crystal lies 61 meV per atom above another structure of this formula, a measured one (COD 1531827) in space group Pm-3n."]}, "run_times": {"this_property": ["r²SCAN single point with band energies, 5 runs (16 atoms, 336 k-points, spin-polarised): from 62 s (bands at 144 k-points) to 2.7 min (bands at 320 k-points) on 16 vCPUs (Intel Xeon), summing to 7.9 min.", "BoltzTraP2, band interpolation and Boltzmann transport, 3 runs (16 atoms): from 6 s (24 bands, 56 irreducible k-points) to 6 s (28 bands, 336 irreducible k-points) on 4 vCPUs (Intel Xeon), summing to 18 s.", "Together these used 2.1 vCPU-hours."]}}